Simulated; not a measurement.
{"formula": "CaZnTeO5", "space_group": "C2/c", "property": "effective masses", "method": {"name": "r²SCAN without spin–orbit coupling or phonons, as the bare bands' conductivity masses, averaged over each edge's carriers at 300 K", "program": "The DFT code and BoltzTraP2 26.3.1", "known_error": "In our tests against HSE06 with spin–orbit coupling, r²SCAN's mean masses were 8% off for the electrons of 12 semiconductors and 13% off for the holes of nine, which were mostly too light."}, "notes": ["A carrier's mass is the harmonic mean over directions.", "The distance to the next band is the least at one k-point, among the states within 0.1 eV of the edge.", "The remaining notes are on the crystal's structure and ground state.", "The gap in r²SCAN is typically 20 to 30% too narrow, by our tests."], "values": {"electron_mass_mₑ": 0.39, "electron_masses_by_direction_mₑ": {"at 4° from the normal to the bc plane": 0.38, "along b": 0.39, "at 4° from c": 0.41}, "electron_density_of_states_mass_mₑ": 0.38, "effective_density_of_conduction_states_at_300_K_per_cm3": 5.9e+18, "conduction_bottom_at": "Γ", "distance_to_the_next_conduction_band_eV": 2.38, "hole_mass_mₑ": 2.6, "hole_masses_by_direction_mₑ": {"along b": 2.0, "at 3° from [101]": 2.5, "at 10° from [10−1]": 4.5}, "hole_density_of_states_mass_mₑ": 5.2, "effective_density_of_valence_states_at_300_K_per_cm3": 3e+20, "valence_top_at": "Γ", "distance_to_the_next_valence_band_eV": 0.02}, "structure": {"cell": {"a": 6.67, "b": 9.223, "c": 7.409, "beta": 114.56}, "sites": [["Ca", "4e", 0, 0.3312, 0.25], ["Zn", "4e", 0, 0.6903, 0.25], ["Te", "4a", 0, 0, 0], ["O", "4e", 0, 0.0707, 0.25], ["O", "8f", 0.0972, 0.1944, 0.5866], ["O", "8f", 0.1986, 0.4544, 0.9193]], "relaxed_in": "r²SCAN", "starting_structure": "a calculated one from the Alexandria database"}, "ground_state": {"method": "r²SCAN", "program": "dft", "energy_above_hull_meV_per_atom": 22, "magnetic_order": "none"}, "run_times": {"this_property": ["r²SCAN single point with band energies, 5 runs (16 atoms, 48 k-points): from 9 s (bands at 88 k-points) to 26 s (bands at 320 k-points) on 16 vCPUs (AMD EPYC), summing to 68 s.", "BoltzTraP2, band interpolation and Boltzmann transport (16 atoms, 6 bands, 613 irreducible k-points): 7 s on 4 vCPUs (Intel Xeon).", "Together these used 19 vCPU-minutes."]}}